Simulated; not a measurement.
{"formula": "YAu2Si2", "space_group": "I4/mmm", "property": "surface energy and work function", "of": {"face": "(1 0 3)", "termination": "Au, with Si at 0.23 Å beneath it as cut"}, "method": {"name": "r²SCAN on a slab", "program": "dft", "known_error": "In our r²SCAN tests, work functions were 0.2 eV too low on average and up to 0.7 (37 faces of 16 crystals), and five elements' mean surface energies within 21% of measurement; compounds' are untested."}, "notes": ["The surface stress is rough: in our test on one face of a metal, it went from 0.8 to 1.9 N/m with the mesh and the thickness.", "The slab is bare and stoichiometric. A learned potential (PET-OMat) chose its cut and starting positions, from which r²SCAN relaxed it. A reconstruction may have been missed, and no other thickness was tried.", "The values leave out spin–orbit coupling."], "caution": "Some of these results are doubtful; see the notes after them.", "values": {"surface_energy_J_per_m2": 0.86, "work_function_eV": 4.44, "tensile_surface_stress_averaged_over_directions_N_per_m": 2.0, "outer_atoms_move_out_from_slab_middle_A": {"Au": -0.33}}, "structure": {"cell": {"a": 4.248, "c": 10.182}, "sites": [["Y", "2a", 0, 0, 0], ["Au", "4d", 0, 0.5, 0.25], ["Si", "4e", 0, 0, 0.3875]], "relaxed_in": "r²SCAN", "starting_structure": "a calculated one from the Materials Project", "slab": {"atoms": 30, "thickness_A": 15.9, "surface_cell": {"a": 4.25, "b": 8.43, "gamma": 104.6}}}, "ground_state": {"method": "r²SCAN", "program": "dft", "energy_above_hull_meV_per_atom": 7, "magnetic_order": "none"}, "notes_on_the_results": {"notes": ["Relaxing moves Au atoms by up to 1.3 Å, so the values are of a face that has rearranged, and may no longer end as it was cut.", "The cut breaks 17.3 Y–Au (3.32 Å), 11.5 Y–Si (3.21 Å), 5.8 Au–Au (3.00 Å), 5.8 Au–Si (2.54 Å) and 2.9 Si–Si (2.29 Å) bonds per nm², for the two new faces together."]}, "run_times": {"this_property": ["The learned potential PET-OMat, first guess at the structure, which DFT may not use (5 atoms): 10 s on 4 vCPUs (AMD EPYC).", "The learned potential PET-OMat, screening and relaxations of candidate slabs, 3 runs (at most 112 atoms): from 26 s (1 face) to 2.5 min (12 faces) on 16 vCPUs (Intel Xeon), summing to 3.5 min.", "r²SCAN relaxation in a fixed cell, 4 runs (cell with vacuum): from 36 s (30 atoms, 36 k-points, 5 steps) to 66 s (20 atoms, 81 k-points, 7 steps) on 16 vCPUs (AMD EPYC), summing to 3.8 min.", "r²SCAN single point, 6 runs: from 15 s (10 atoms, 1,053 k-points) to 56 s (20 atoms, 169 k-points, cell with vacuum) on 16 vCPUs (AMD EPYC), summing to 4.0 min.", "r²SCAN single point, 2 runs (5 atoms): 1.7 min (2,873 k-points) and 2.6 min (2,275 k-points) on 4 vCPUs (AMD EPYC).", "Together these used 3.3 vCPU-hours.", "These runs were for 4 cuts of its faces together."]}}